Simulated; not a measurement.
{"formula": "GeNb2Te4", "space_group": "P2_1/c", "property": "self-trapping of a carrier as a small polaron", "of": {"carrier": "electron"}, "method": {"name": "r²SCAN+rVV10 supercell at one k-point, searched from several distortions in PBEsol, with the carrier's self-interaction avoided by taking its energy from an orbital of the distorted, neutral cell and its forces from a run with a twentieth of it", "program": "VASP 6.6.1, with our DFT code for the permittivities", "known_error": "In 34 cases in oxides and halides, of which only three were free holes, it agreed with measurement on whether a carrier traps itself."}, "notes": ["A starting distortion around a single atom was calculated for Nb, and for no other element.", "Only a few of the crystal's bonds and sites were distorted, so a trap elsewhere isn't ruled out.", "The values leave out spin–orbit coupling."], "caution": "The crystal's structure or ground state is in some doubt; see the notes after the results.", "structure": {"cell": {"a": 6.483, "b": 7.947, "c": 15.053, "beta": 107.4}, "sites": [["Ge", "4e", 0.25, 0.1253, 0.2495], ["Nb", "4e", 0.144, 0.715, 0.7499], ["Nb", "4e", 0.3558, 0.0344, 0.7503], ["Te", "4e", 0.0564, 0.011, 0.3813], ["Te", "4e", 0.1266, 0.5112, 0.3819], ["Te", "4e", 0.3733, 0.7387, 0.1185], ["Te", "4e", 0.4447, 0.241, 0.1182]], "relaxed_in": "r²SCAN+rVV10", "starting_structure": "a calculated one from the Materials Project"}, "values": {"trapping_energy_eV": 0.0}, "ground_state": {"method": "r²SCAN+rVV10", "program": "our DFT code", "energy_above_hull_meV_per_atom": 0, "magnetic_order": "none"}, "notes_on_the_results": {"notes": ["The supercell has 56 atoms, and its images lie 10.3 Å apart. In that cell, at one mean-value k-point, away from Γ, VASP relaxed three starting distortions with PBEsol, in which none bound the electron, and then the likeliest of them with r²SCAN+rVV10. In r²SCAN+rVV10, at that k-point, the undistorted cell's lowest empty orbital is 57% on Nb, 34% on Te and 9% on Ge, counting only what lies within spheres about the atoms, which would miss much of it if it is s-like.", "No self-trapped electron was found. From the likeliest starting structure it spread too far to count as localised in both functionals, even when the forces that it exerts on the atoms were artificially increased. So the trapping energy is given as 0. A large polaron, wider than the cell, isn't ruled out.", "The remaining notes are on the crystal's structure and ground state.", "The ground state's band edges weren't searched for again with spin–orbit coupling, so its gap with that may be too wide.", "In r²SCAN+rVV10, a gap as narrow as this crystal's is often half the real one, or less."]}, "run_times": {"this_property": ["Our DFT code, r²SCAN single point, 2 runs (28 atoms): 11 s (18 k-points) and 24 s (60 k-points) on 16 vCPUs.", "Our DFT code, r²SCAN single point with band energies, 2 runs (28 atoms, 36 k-points): 84 s (bands at 14 k-points) and 2.0 min (bands at 92 k-points) on 4 vCPUs (Intel Xeon).", "Our DFT code, r²SCAN DFPT permittivity and Born charges with their ground state (28 atoms, 18 k-points): 22 min on 16 vCPUs (AMD EPYC).", "Our DFT code, r²SCAN DFPT Γ-point phonons with their ground state (28 atoms, 18 k-points): 3.6 h on 16 vCPUs (AMD EPYC)."]}}